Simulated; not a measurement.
{"formula": "Ba3MgNb2O9", "space_group": "P-3m1", "property": "point defect", "of": {"defect": "Al on Mg's site"}, "method": {"name": "HSE06 supercell at one k-point, with the atoms held where r²SCAN left them after a search in PBEsol, and corrected for its size", "program": "VASP 6.6.1, with our DFT code for the band gap and the permittivities, and pydefect 0.10.1 for the correction", "known_error": "Twenty donors' levels were 0.13 eV from measured ones on average, but the eight deeper than 0.1 eV were 0.3 off and the worst 1.2."}, "notes": ["Charges from +1 to −1 were calculated, in a supercell of 90 atoms whose images lie 10.0 Å apart. There, at one mean-value k-point, away from Γ, VASP relaxed seven defect structures with PBEsol, and then, with r²SCAN, the best at each charge that the defect held. A relaxation stops, often at its first step in the second functional, once it is predicted to gain under 4 meV more in the first or 8 meV in the second, and that gain is counted. One that runs out of steps may have up to 50 meV left. The size correction (after Kumagai and Oba) uses a static permittivity of 27 to 45 by axis.", "Only the nearest neighbours are listed, so longer bonds may be left out.", "In such a compound of Nb, HSE06's gap may be too wide as well as too narrow, and the levels' depths err with it.", "The remaining notes are on the crystal's structure and ground state.", "In a wide-gap oxide of Ti, V, Nb, Ta, Mo or W, the gap in r²SCAN is typically 0 to 15% below the measured edge of absorption, by our tests."], "caution": "Some of these results are doubtful; see the notes after them.", "values": {"host_band_gap_eV": 4.27, "stable_charges": [1, 0], "further_charges_may_be_stable": true, "transition_levels": [{"charges": "+1/0", "above_valence_band_eV": null, "below_conduction_band_eV": null}]}, "structure": {"cell": {"a": 5.785, "c": 7.1}, "sites": [["Ba", "1a", 0, 0, 0], ["Ba", "2d", "1/3", "2/3", 0.3331], ["Mg", "1b", 0, 0, 0.5], ["Nb", "2d", "1/3", "2/3", 0.8212], ["O", "3e", 0.5, 0, 0], ["O", "6i", 0.1718, 0.8282, 0.6745]], "relaxed_in": "r²SCAN", "starting_structure": "a measured one from the Crystallography Open Database"}, "ground_state": {"method": "r²SCAN", "program": "our DFT code", "energy_above_hull_meV_per_atom": 0, "magnetic_order": "none"}, "notes_on_the_results": {"notes": ["VASP then ran HSE06 on two of the defect's structures and on the perfect cell, with the atoms held. Those are the states that were stable in r²SCAN or might become so, and the hybrid hasn't tested any other charge. The valence-band top is the perfect cell's highest level, moved by r²SCAN's step from its k-point to the true top, and the gap of 4.3 eV is HSE06's by our DFT code.", "A carrier is widely spread in the hybrid. In so small a cell its exchange with itself and the size correction then make its level too deep, so that isn't settled.", "As the Fermi level rises through the gap, the defect's charge goes from +1 to 0. (+1/0) isn't settled, and came out 4.08 eV above the valence-band top and 0.19 eV below the conduction-band bottom. No negative state was found to be stable in the gap (but no starting structure put a second electron into the first one's distortion).", "Counting from the valence-band top, the study from r²SCAN's energies, in the same gap, has (+1/0) at 4.03 eV. That study's energy at a charge of 0 isn't plain r²SCAN's, whose self-interaction tends to spread a carrier. The trapped electron's energy is taken from its orbital, as calculated in the same structure without that carrier. Not all of that study's levels are settled.", "At a charge of +1, it has 6 O at 1.98 to 2.00 Å, where Mg had 6 O at 2.12 Å. At a charge of 0, with one unpaired electron and 51% of the atoms' spin on one Nb, it has 6 O at 1.90 to 2.02 Å, where Mg had 6 O at 2.12 Å.", "At a charge of 0 a carrier has a wide orbital, which in so small a cell gains up to 0.11 eV too much by exchange with itself, so it may be bound that much less.", "At a charge of −1 the extra electrons spread widely from each of the search's usual starting structures that settled in PBEsol, whose conduction band lies too low. So three distorted starting structures were relaxed again at a k-point where that band lies 0.11 eV higher. None gave a settled structure with those electrons localised in the gap. A DX centre isn't ruled out."]}, "run_times": {"this_property": ["Our DFT code, r²SCAN single point (15 atoms, 4×4×4 k-mesh): 8 s on 4 vCPUs (AMD EPYC).", "Our DFT code, HSE06 single point with band energies (15 atoms, 36 k-points, bands at 2 k-points): 39 s on 16 vCPUs (AMD EPYC).", "Our DFT code, r²SCAN single point with band energies (15 atoms, 100 k-points, bands at 4 k-points): 9 s on 4 vCPUs (AMD EPYC).", "Our DFT code, r²SCAN DFPT Γ-point phonons, permittivity and Born charges with their ground state (15 atoms, 4×4×4 k-mesh, further k-points of its own for the field's response): 44 s on 16 vCPUs (Intel Xeon).", "pydefect, finite-size charge corrections, 10 runs: 2 to 3 s each on 4 vCPUs, summing to 25 s.", "Its runs, timed or not, include those on the perfect crystal, and the semilocal search for the defect's structures."]}}